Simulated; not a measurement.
{"material": "AlN with Gd on 8.33% of the cation sites, as a (0001) film at 0% biaxial strain", "series": ["AlN with 4 X on cation sites, in a cell of 48 formula units, as a film at 0% strain: the element X changes", "AlN with n Gd on cation sites, in a cell of 48 formula units, as a film at 0% strain: the number n changes", "AlN with 4 Gd on cation sites, in a cell of 48 formula units, as a film: the strain changes"], "method": "Plane-wave PAW DFT in our DFT code, with static nuclei, in a neutral periodic cell of 48 formula units, Al44Gd4N48. Structures were searched with the learned potential PET-MAD, which also proposed the steps, and relaxed on r²SCAN+rVV10's forces at the k-point (¼, ¼, ¼). Values in r²SCAN, PBEsol and LDA are each relaxed again in that functional, on its own lattice, and HSE06's are single points on the r²SCAN+rVV10 structures. Energies, gaps and charges are taken on four k-points that include Γ, after a search for lower electronic states, which also tries spin in the main method, and in the others if the gap is narrow. A gap is between the last filled and the first empty level there, a defect's included. The smooth cutoff is centred at 570 eV, or 510 eV in HSE06. The film is a bulk cell with no surfaces, whose plane is held at this strain from the same composition's stress-free wurtzite phase (positive is tensile). Its height is free. The cations are in one fixed quasi-random arrangement. The 4f shell of Gd is held in the core. Coordinations are Hoppe's effective ones, with their weighted bond lengths. The dopants' and vacancies' sites aren't searched again in the reversed state, so it can differ in energy. Uniform reversal is a climbing elastic band on which the columns of atoms along c are held in step. The atoms are otherwise free. A barrier is its top over the starting state. That top wasn't tested for a second unstable direction, so a lower way may lie beside it. The polarisation is half the charge that a reversal moves along c, by Berry phases. Those phases, and the images' and the reversed state's energies, are at (¼, ¼, ¼). The steepest slope is the field along c at which the band's own path would run downhill throughout. Nothing is relaxed in a field, so it only estimates the intrinsic coercive field. Real films switch by nuclei and moving walls, at lower fields. The free path holds no atoms, and its barrier depends on the cell's size. It was searched with PET-MAD, on which its way between the saddles rests. The other methods have only the saddle that is highest in the main one.", "known_errors": ["The checks against measurements give mean differences, for r²SCAN+rVV10 unless another method is named. Our marks were set beforehand. A value's is in brackets, and changes between compositions or stresses have to be within 50% of their size, with 80% going the right way.", "The polarisation, against the remanent one of AlScN, AlBN, AlYN, AlGdN, GaScN and ZnMgO films: 7% off on 15 values (mark 10%); the changes are 37% off; 6 of 6 go the right way. This met our marks.", "The steepest slope of a uniform reversal's energy against its polarisation, in stress-free cells, against alloy films' coercive fields: 4.0 times as large on 9 values (mark 50%). This missed our marks. In clamped AlScN it's 6 times. Films switch by nuclei and moving walls.", "That slope's relative changes, against those of coercive fields: the changes are 39% off; 12 of 14 go the right way. This met our marks.", "Barriers have no measured values. Other dopants weren't checked, nor the effects of vacancies.", "VASP's r²SCAN+rVV10 differs by 1% on 6 barriers (of 228 meV per formula unit on average).", "In undoped crystals, on 24 barriers (of 409 meV per formula unit on average), the differences from the RPA are 3% for r²SCAN+rVV10, 4% for r²SCAN, 8% for PBEsol, 4% for LDA and 2% for HSE06.", "The free path is searched twice, the second time harder, and the lower sound one is kept. ", "Our DFT code warns that the Berry phases' mesh is coarse, but 2×2×4 k-points changed 7 polarisations by 0.2% at most.", "Another quasi-random arrangement of the dopants changed 12 uniform barriers by 4% on average, and 19 meV per formula unit at most."], "starting_state": {"r²SCAN+rVV10": {"a_A": 3.169, "c_A": 5.035, "c_over_a": 1.589, "mean_u": 0.3839, "least_and_most_buckling_of_a_column_A": [0.4, 0.65], "volume_per_cation_site_A3": 21.89, "by_element": {"Al": {"coordination": 4.0, "bond_A": 1.9, "bader_charge_e": 2.49}, "Gd": {"coordination": 4.1, "bond_A": 2.219, "bader_charge_e": 1.87}, "N": {"coordination": 3.8, "bond_A": 1.907, "bader_charge_e": -2.44}}, "mean_stress_in_the_plane_GPa": 0.0}, "gap_eV": {"r²SCAN+rVV10": 4.07, "HSE06": 4.82}}, "uniform_reversal": {"by the layered hexagonal structure": {"motion": "Each buckled layer flattens, and buckles the other way.", "barrier_meV_per_formula_unit": {"r²SCAN+rVV10": 424.7, "r²SCAN": 428.2, "PBEsol": 383.6, "LDA": 392.9, "HSE06": 420.5}, "polarisation_uC_per_cm2": {"r²SCAN+rVV10": 127.3, "r²SCAN": 127.1, "PBEsol": 126.2, "LDA": 128.2}, "steepest_slope_as_a_field_there_and_back_MV_per_cm": {"r²SCAN+rVV10": [35.3, 35.2], "r²SCAN": [35.5, 35.3], "PBEsol": [32.3, 32.3], "LDA": [34.0, 33.8]}, "reversed_state's_energy_meV_per_formula_unit": {"r²SCAN+rVV10": 0.8, "r²SCAN": 0.8, "PBEsol": 0.6, "LDA": 0.6}, "r²SCAN+rVV10": {"anions'_mean_travel_against_the_cations_A": 1.169, "effective_charge_of_an_anion_over_that_travel_e": -2.98, "images": {"charge_switched_uC_per_cm2": [0.0, 7.5, 19.5, 38.0, 63.5, 94.1, 127.3, 160.5, 191.3, 216.8, 235.3, 247.3, 254.6], "energy_meV_per_formula_unit": [0.0, 19.4, 74.1, 162.6, 278.2, 382.8, 424.8, 382.8, 277.9, 162.3, 74.2, 19.9, 0.8], "largest_force_left_eV_per_A": 0.07}}, "top": {"r²SCAN+rVV10": {"a_A": 3.169, "c_A": 4.561, "c_over_a": 1.439, "mean_u": 0.5, "least_and_most_buckling_of_a_column_A": [-0.01, 0.01], "volume_per_cation_site_A3": 19.83, "by_element": {"Al": {"coordination": 3.5, "bond_A": 1.829, "bader_charge_e": 2.52}, "Gd": {"coordination": 4.3, "bond_A": 2.171, "bader_charge_e": 1.83}, "N": {"coordination": 3.3, "bond_A": 1.832, "bader_charge_e": -2.46}}, "mean_stress_in_the_plane_GPa": -29.5}, "gap_eV": {"r²SCAN+rVV10": 2.9, "HSE06": 3.6}}}}, "lowest_free_path_found": {"search": "PET-MAD relaxed 10 paths, towards 1 reversed state. The one that was kept, by its r²SCAN+rVV10 top, began as the route by the layered hexagonal structure, taken by single columns. It has 21 high summits in PET-MAD, of which r²SCAN+rVV10 refined 2.", "barrier_meV_per_formula_unit": {"r²SCAN+rVV10": 71.7, "r²SCAN": 68.4, "PBEsol": 70.6, "LDA": 73.4, "HSE06": 68.3}, "r²SCAN+rVV10": {"barrier_eV_per_cell": 3.44, "barrier_over_the_lowest_uniform_one": 0.17, "columns_at_the_top": {"under a fifth of the way": 14, "on their way": 1, "over four fifths of the way": 9}}, "top": {"r²SCAN+rVV10": {"a_A": 3.169, "c_A": 5.09, "c_over_a": 1.606, "mean_u": 0.4802, "least_and_most_buckling_of_a_column_A": [-0.67, 0.67], "volume_per_cation_site_A3": 22.13, "by_element": {"Al": {"coordination": 3.9, "bond_A": 1.89, "bader_charge_e": 2.5}, "Gd": {"coordination": 4.1, "bond_A": 2.239, "bader_charge_e": 1.89}, "N": {"coordination": 3.7, "bond_A": 1.896, "bader_charge_e": -2.44}}, "mean_stress_in_the_plane_GPa": -1.9}, "gap_eV": {"r²SCAN+rVV10": 3.63, "HSE06": 4.39}}}, "changes": {"from": "AlN with Gd on 8.33% of the cation sites, stress-free", "the barrier to uniform reversal by the layered hexagonal structure, in meV per formula unit": {"r²SCAN+rVV10": 190.2, "r²SCAN": 184.4, "PBEsol": 190.4, "LDA": 199.8, "HSE06": 189.7, "methods_agree_on_the_sign": "yes"}, "the barrier on the lowest free path found, in meV per formula unit": {"r²SCAN+rVV10": 0.1, "r²SCAN": 0.2, "PBEsol": 0.2, "LDA": -0.1, "HSE06": 0.6, "methods_agree_on_the_sign": "too close to tell"}, "the polarisation that reverses by the layered hexagonal structure, in μC/cm²": {"r²SCAN+rVV10": 0.0, "r²SCAN": 0.0, "PBEsol": 0.0, "LDA": 0.0, "methods_agree_on_the_sign": "too close to tell"}}, "r²SCAN+rVV10_structure_at_the_top_by_the_layered_hexagonal_structure": {"cell_A": [[9.506, 0.0, 0.0], [0.0, 10.977, 0.0], [0.0, 0.0, 9.122]], "fractional_positions": {"Al": "0.9988 0.0027 0.9725; 0.1646 0.2512 0.9724; 0.0030 0.1680 0.2147; 0.1619 0.4182 0.2053; 0.9915 0.0031 0.4696; 0.1598 0.2516 0.4684; 0.0003 0.1684 0.7268; 0.1592 0.4160 0.7339; 0.9972 0.5001 0.9677; 0.1615 0.7505 0.9691; 0.0036 0.6653 0.2153; 0.1610 0.9142 0.2082; 0.9901 0.4994 0.4747; 0.1561 0.7509 0.4739; 0.0002 0.6637 0.7284; 0.1588 0.9165 0.7336; 0.3301 0.9990 0.9716; 0.5025 0.2439 0.9842; 0.3283 0.1689 0.2048; 0.5012 0.4098 0.2129; 0.5081 0.2444 0.4537; 0.3284 0.1618 0.7375; 0.3314 0.5018 0.9721; 0.5000 0.7527 0.9580; 0.3278 0.6720 0.2018; 0.4985 0.9235 0.2063; 0.5050 0.7533 0.4890; 0.3269 0.6759 0.7390; 0.5031 0.9202 0.7364; 0.6707 0.9990 0.9695; 0.8343 0.2478 0.9745; 0.6713 0.1630 0.2139; 0.8387 0.4097 0.2125; 0.6764 0.0000 0.4733; 0.8347 0.2485 0.4664; 0.6734 0.1582 0.7265; 0.8390 0.4124 0.7293; 0.6710 0.4979 0.9709; 0.8365 0.7521 0.9606; 0.8387 0.9224 0.2169; 0.6781 0.4976 0.4709; 0.8385 0.7529 0.4862; 0.6716 0.6703 0.7263; 0.8385 0.9183 0.7269", "Gd": "0.3312 0.9985 0.4707; 0.5012 0.4075 0.7202; 0.3289 0.5056 0.4659; 0.6669 0.6708 0.2236", "N": "0.0014 0.0057 0.2126; 0.1650 0.2529 0.2096; 0.9998 0.1653 0.4732; 0.1398 0.4093 0.4655; 0.9999 0.0043 0.7296; 0.1672 0.2511 0.7310; 0.9998 0.1680 0.9683; 0.1645 0.4176 0.9750; 0.9968 0.5015 0.2125; 0.1637 0.7486 0.2095; 0.9983 0.6614 0.4790; 0.1366 0.9080 0.4670; 0.9982 0.4985 0.7298; 0.1599 0.7536 0.7334; 0.9974 0.6650 0.9648; 0.1630 0.9168 0.9753; 0.3287 0.0026 0.2074; 0.5002 0.2422 0.2108; 0.3321 0.1938 0.4681; 0.5253 0.4063 0.4544; 0.3274 0.9951 0.7353; 0.5021 0.2165 0.7253; 0.3309 0.1669 0.9738; 0.4989 0.4134 0.9781; 0.3337 0.5025 0.2057; 0.4761 0.7653 0.2137; 0.3312 0.6989 0.4765; 0.5272 0.9104 0.4780; 0.3103 0.5127 0.7333; 0.5007 0.7512 0.7332; 0.3320 0.6699 0.9659; 0.5005 0.9203 0.9644; 0.6687 0.9971 0.2112; 0.8372 0.2457 0.2205; 0.6718 0.1622 0.4622; 0.8345 0.4121 0.4712; 0.6729 0.9959 0.7318; 0.8322 0.2479 0.7204; 0.6707 0.1649 0.9781; 0.8361 0.4117 0.9704; 0.6707 0.4782 0.2073; 0.8592 0.7638 0.2257; 0.6690 0.6639 0.4869; 0.8347 0.9171 0.4755; 0.6895 0.5087 0.7332; 0.8379 0.7535 0.7206; 0.6687 0.6687 0.9620; 0.8361 0.9163 0.9685"}}, "run_times": ["one route's r²SCAN+rVV10 relaxations and elastic bands in our DFT code, with starts and steps from PET-MAD (96 atoms): 1,795 s on 8 vCPUs (Intel Xeon).", "a search for paths with PET-MAD, and its r²SCAN+rVV10 saddles in our DFT code, 2 runs (96 atoms): 2,256 to 3,777 s each on 16 vCPUs (AMD EPYC).", "r²SCAN+rVV10 single points in our DFT code, with a search for lower electronic states and Bader charges (96 atoms): 1,951 s on 8 vCPUs (Intel Xeon).", "the phases, bands and saddle relaxed again in r²SCAN, in our DFT code, with steps from PET-MAD (96 atoms): 405 s on 8 vCPUs (AMD EPYC).", "r²SCAN single points in our DFT code, with a search for lower electronic states (96 atoms): 389 s on 8 vCPUs (Intel Xeon).", "the phases, bands and saddle relaxed again in PBEsol, in our DFT code, with steps from PET-MAD (96 atoms): 402 s on 8 vCPUs (Intel Xeon).", "PBEsol single points in our DFT code, with a search for lower electronic states (96 atoms): 84 s on 8 vCPUs (AMD EPYC).", "the phases, bands and saddle relaxed again in LDA, in our DFT code, with steps from PET-MAD (96 atoms): 746 s on 8 vCPUs (Intel Xeon).", "LDA single points in our DFT code, with a search for lower electronic states (96 atoms): 268 s on 8 vCPUs (Intel Xeon).", "HSE06 single points in our DFT code, with a search for lower electronic states (96 atoms): 23 s on one H100.", "r²SCAN+rVV10 single points in our DFT code, with a search for lower electronic states and Berry phases (96 atoms): 405 s on 8 vCPUs (AMD EPYC).", "r²SCAN single points in our DFT code, with a search for lower electronic states and Berry phases (96 atoms): 831 s on 8 vCPUs (Intel Xeon).", "PBEsol single points in our DFT code, with a search for lower electronic states and Berry phases (96 atoms): 431 s on 8 vCPUs (AMD EPYC).", "LDA single points in our DFT code, with a search for lower electronic states and Berry phases (96 atoms): 193 s on 8 vCPUs (AMD EPYC)."]}